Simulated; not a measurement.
{"formula": "LuVO4", "space_group": "P4/nbm", "property": "spin–orbit splittings at the band edges", "method": {"name": "r²SCAN with spin–orbit coupling", "program": "dft", "known_error": "In our tests on 11 semiconductors with no atom heavier than tellurium, r²SCAN's split-off energies were typically 5% under the measured ones (in Carrier and Wei, arXiv:cond-mat/0403409), while its gaps are usually too narrow, and its spin splittings have had only one test against measurement (Sakano et al., arXiv:1205.3005)."}, "notes": ["The bands, and so the gap, were made self-consistent with spin–orbit coupling, with no atom moved.", "The crystal has an inversion, which with time reversal keeps every level twofold, so no band's spins are split.", "r²SCAN puts lutetium's filled 4f level too high, so it may form the valence top here or mix into it, where a real crystal's doesn't.", "The remaining notes are on the crystal's structure and ground state.", "In our tests on thirteen oxides of pentavalent V, the gap in r²SCAN was from 13% narrower than the measured one to 30% wider, and more often wider."], "values": {"r²SCAN_gap_without_the_coupling_eV": 2.49, "r²SCAN_gap_with_the_coupling_eV": 2.46, "valence_top_at": "Γ", "conduction_bottom_at": "Γ", "valence_spin_splitting_meV": 0, "valence_spin_splitting_coefficient_α_eV_Å": 0, "conduction_spin_splitting_meV": 0, "conduction_spin_splitting_coefficient_α_eV_Å": 0}, "measured": ["Measured on LuVO4 (I41/amd): band gap 3.8 eV (single crystal).", "Measured on LuVO4 (I41/amd): band gap 3.87 eV (luminescence excitation spectra)."], "structure": {"origin_choice": 2, "cell": {"a": 5.335, "c": 4.714}, "sites": [["Lu", "2a", 0.25, 0.25, 0], ["V", "2d", 0.75, 0.25, 0.5], ["O", "8m", 0.0767, 0.9233, 0.2587]], "relaxed_in": "r²SCAN", "starting_structure": "a calculated one from the Open Quantum Materials Database"}, "ground_state": {"method": "r²SCAN", "program": "dft", "energy_above_hull_meV_per_atom": 75, "magnetic_order": "none"}, "notes_on_the_results": {"notes": ["Without the coupling, neither edge is a threefold level that lies clear of the other bands, so no split-off energy is given.", "The remaining notes are on the crystal's structure and ground state.", "The crystal's relaxation began in space group P2/c with 12 atoms in the primitive cell, and ended within 0.03 Å of the higher symmetry of space group P4/nbm.", "The crystal lies 75 meV per atom above another structure of this formula, a measured one (COD 9013518) in space group I4_1/amd."]}, "run_times": {"this_property": ["r²SCAN+SOC single point with band energies (12 atoms, 72 k-points, with a search for the band edges over many further k-points): 9 s on 16 vCPUs (AMD EPYC)."]}}